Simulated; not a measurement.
{"film": "Ru", "face": "Ru(0001)", "precursor": "Ru(chd)(CO)3", "co_reactants": ["HI", "H2"], "abbreviations": {"chd": "1,3-cyclohexadiene, C6H8", "C6H6": "benzene, C6H6"}, "about": "A calculated cycle of thermal atomic layer deposition (ALD), in growth on one face of the film itself, so it says nothing of nucleation on another material. Its values are calculated, and use a measurement only where they say so. The precursor and the process may never have been tried, and volatility wasn't calculated. * marks an adsorbed species, (g) a gas and (s) a solid. Formulas show which atoms are joined, and no multiple bonds.", "caveat": "In rev-vdW-DF2's tests of this slab with Cl, CO and an adatom, a finer k-mesh than the energies' moved an energy of adsorption by up to 0.01 eV (0.5%), a wider cell (where the site was the same) by 0.01 eV (0.6%), and more held layers by 0.07 eV (3.3%), where the percentages are of those energies' mean size.", "series": ["Thermal ALD on Ru(0001) with HI and then H2, in which the metal's precursor changes", "Thermal ALD on Ru(0001) from Ru(chd)(CO)3, in which the co-reactant changes", "Thermal ALD from Ru(chd)(CO)3 and HI and then H2, in which the film or its face changes"], "conditions": "Ru(chd)(CO)3 at 10 Pa for 2 s, then HI at 100 Pa for 10 s, then H2 at 100 Pa for 10 s, each followed by 5 s in vacuum.", "method": {"slab": "The slab was cut from the crystal at rev-vdW-DF2's lattice (a = 2.711, c = 4.276 Å), and is 6.4 Å thick, with its lowest 50% of atoms held.", "dft": "Plane-wave PAW DFT in our DFT code. Each adsorbed fragment and each step was calculated alone on a slab about 11 to 14 Å wide. Learned potentials proposed poses and paths, and rev-vdW-DF2 gave the structures and the adsorbates' harmonic vibrations. r²SCAN+rVV10, optB88-vdW and RPBE are single points on those. optB88-vdW is close kin to rev-vdW-DF2, so their agreement shows little. RPBE has no dispersion, and can leave a molecule unbound on those structures, which acts as a false barrier to its landing, so its kinetics means little for bulky precursors.", "network": "The steps were listed by rule: the loss of each ligand, the scissions of small fragments, chosen transfers of H and of ligands, and the ways to volatile products. A step outside that list may be faster. A metal complex or silane that any of our cycles doses is taken only in the pose in which it lands, even where a step makes it on the face. Some have a form that is lower by 0.2 to about 2 eV, so such a step can be far too slow. A larger ligand breaks down only by the one or two routes that a rough search with the learned potential PET-MAD found easiest, and takes H in one order. That choice matters: for one Ru precursor, adding other cycles' carbon fragments cut the growth 7 to 600 times, and the precursor's own deposition thousands of times.", "rates": "Harmonic transition-state theory, on the adsorbates' own modes less a saddle's lowest, with those under 50 cm⁻¹ raised to that, and ideal gases with their full entropy. There's no tunnelling, and equivalent paths count once. Diffusion and a molecule's landing in its adsorbed state are assumed to have no barrier. An atom joins or leaves a solid, with no barrier, as a bare adatom. On a flat face a lone one usually lies well above the solid, so the last ligand may leave more easily at a real step or island. A metal atom can also do so with one of the face's O, as at a kink, and in a further run with one halogen. Either can give etching, which may or may not be real. Where DFT's layers of a compound film's own elements, or of Al or Zn, gather into islands, atoms also pass straight between those and the solids, which can speed etching as well as growth, though a step's values are a lone adatom's. Other atoms first have to leave theirs.", "simulation": "Our own mean-field rate equations, with 15 sites a nm² and nothing fitted to measurements, ran from the clean face for up to 100 cycles. Residues can go on building up for thousands, so even a growth that isn't marked as still changing may later fall, or stop. By-products never return, one with a metal, Si or B but no C or H leaves no faster than its vapour pressure in that functional allows (where it isn't also a reactant, and the calculated solids and 100 Pa of O2 can make it up; RPBE's is often many powers of ten above the others', and can give false etching), and the face keeps its structure. In a cycle, residues stay on top and block the face, and a solid that their chemical potentials favour is only noted. The precursor was also run by itself, on the steps that all its cycles on this face share, and once more with its metal's carbides, nitrides, oxides and phosphides free to grow and one atomic layer of the film within reach. Any carbon of its own can also become graphite, with no barrier, in a third such run, and in no other. In those three its own O, and its N except on a nitride, are crowded as its other fragments are. No other solid has a surface of its own, so the model can miss the growth of an oxide that ends a real window. The cycles ended sooner only where they repeated exactly, or were very slow to integrate. Any others are marked as still changing if their deposit varied by over 5% plus 0.005 atoms a nm² in the last 30, unless they swing. A swing's mean can depend on the time steps. Bare foreign adatoms that are under 1e-20 a site name no solid, unless the face also holds islands of them, or bare carbon chains.", "crowding": "A fragment's binding weakens as in DFT's layers of it, or of one with the same two or more atoms other than H, and steeply beyond the densest, which a small cell can make too sharp for a large ligand. Any other, and NH3, is raised by the layer's spreading pressure times its van der Waals footprint, and if it's volatile by at most its binding. Any attraction in DFT's layers is left out, unless single atoms gather into islands. A gas with a calculated vapour pressure counts as volatile above 1e-4 Pa, a sharp switch that can itself start or stop the growth. Only this cycle's own layers lend their curves, so another cycle on this face may crowd the same fragment differently. A molecule that may lie on top of the layer takes almost no room, so one that evaporates slowly can pile up past a layer. A metal complex's saddle is raised as its reactants are, and any other by the mean of its two sides. There are no hydrogen bonds between unlike species, so NH3 and H2O are hindered too much. In 5678 of our rev-vdW-DF2 calculations of a fragment or a saddle in a layer of another, made after this rule was chosen, the mean rise was 0.52 eV, and 0.80 eV by this rule, whose mean error was 0.50 eV (77% of the rises' mean size). 40% of those layers were of O, CO, Cl or F, and 75% on pure metals. A full layer can jam, since a step's products need their whole size in it, which can give a false lack of growth. Growth can be very sensitive to those sizes: making one residue 7% smaller cut one cycle's a hundredfold, and giving fragments that differ only in H their own sizes, in place of one, moved some onsets by over 200 K, in several functionals alike. The model also assumes that H crowds only H, that bare metal atoms crowd only each other, that a co-reactant's own O, N, halogen, Si, B, Al or Zn species crowd only each other (but for O beside a halide or oxide precursor), and that all the rest crowd each other. In DFT's layers those groups do crowd each other. The assumption stands in for a real layer's defects and for reactions on top of it, so the groups' amounts can add up to more than a real face holds. One further run has a single group. Where a layer was calculated in two cells, and its lone fragment binds more strongly in the wider one than in the narrower, that gain is left out, as is any smaller repulsion."}, "checks_against_measurements": ["This model missed our pass mark against published processes (70% of each outcome right, and temperatures within 50 K, better than guessing their median and 75% in order). So did an earlier version, whose cases guided its changes. It ran at its own doses, on flat faces, and is fitted to no case, but wasn't built blind to any. Growth counted, self-limited or not, at any temperature that the paper tried, unless one foreign solid stayed favoured. The figures are rev-vdW-DF2's. Its new cases are too few for a pass. Of 6 processes that grew the metal, it grew it in 3, but all of those are just old cases with one more dose. In 6 that grew an oxide or a nitride, it grew no metal, but nothing else either. For 7 precursors, its temperatures of decomposition were a mean 219 K from the published ones (42% of the absolute temperature; +162 K with its sign), or 120 K (23%; +40 K) if their carbon can become graphite, against 85 K for guessing their median. Many of the published ones are only upper bounds, and one is disputed. On the old cases, which are no test of the changes, it grew the metal in 19 of the 24 that did (RPBE in 4, and rev-vdW-DF2 in 2 if every adsorbate crowds every other), and wrongly in 3 of the 11 that didn't. It was off by 78 K (16%; +58 K) in 18 lowest reported temperatures of growth, against 47 K for guessing, and by 267 K (50%; +255 K) in 8 of decomposition, or 126 K (24%; +37 K) with graphite, against 86 K. Temperatures outside 50 to 650 °C count as those ends, and without graphite 9 of the 15 precursors didn't decompose below 650 °C. Most of the processes that grew the metal burn the ligands of Ru, Rh or Ir, and none confirms the model's growth from a chloride, or of a silicide or an aluminide.", "Against the tabulated enthalpies of 26 whole reactions of 12 precursors (halides, carbonyls and RuO₄), for each molecule of precursor, the mean absolute error was 1.57 eV (47% of the mean size) in rev-vdW-DF2, 1.59 (47%) in r²SCAN+rVV10, 1.94 (57%) in optB88-vdW and 1.76 (52%) in RPBE. Every one was too far uphill in every method, so the methods' spread doesn't show this error. VASP repeated three of them in all but RPBE, and was a further 0.05 to 0.36 eV uphill (2% to 13% of the error). In rev-vdW-DF2, 93 differences between them of over 0.3 eV (5.1 on average) were 15% off, and 95% had the right sign. So rev-vdW-DF2 missed our pass mark (0.5 eV and 15%). For 3 that burn two precursors' ligands, the mean absolute error was 5.53 eV (8.9% of the mean size) in rev-vdW-DF2, 4.46 (7.1%) in r²SCAN+rVV10, 5.67 (9.1%) in optB88-vdW and 4.88 (7.8%) in RPBE. So rev-vdW-DF2 missed our pass mark (the same).", "Against 15 barriers of small molecules on Ru, Rh, Ir and NiAl, derived from measurements (three are those of functionals that match molecular beams, one of them RPBE), the mean absolute error was 0.41 eV (46% of the mean size) in rev-vdW-DF2, 0.50 (55%) in r²SCAN+rVV10, 0.35 (39%) in optB88-vdW and 0.16 (18%) in RPBE. On average rev-vdW-DF2 put the 7 from the gas 0.56 eV (77%) too low, the 5 splittings on the surface 0.29 eV (31%) too low and the 3 recombinations 0.28 eV (22%) too high. In rev-vdW-DF2, 29 differences between them of over 0.2 eV (0.87 on average) were 58% off, and 86% had the right sign. So rev-vdW-DF2 missed our pass mark (0.2 eV and 25%, with differences under 50% off and 85% right in sign). RPBE met it. Trends between faces are barely tested. No measured case had a halogen, a precursor or a large ligand, or was on Mo or a silicide.", "Against 9 binding energies of H, O and small molecules on Ru, Rh and Ir, derived from measurements, the mean absolute error was 0.33 eV (29% of the mean size) in rev-vdW-DF2, 0.49 (43%) in r²SCAN+rVV10, 0.33 (29%) in optB88-vdW and 0.29 (25%) in RPBE. In rev-vdW-DF2, all of them were too strong. RPBE's error is mostly that of NH₃ and two alkanes, which it binds too weakly or not at all. In rev-vdW-DF2, 7 differences between them of over 0.2 eV (0.61 on average) were 25% off, and 100% had the right sign. So rev-vdW-DF2 missed our pass mark (0.2 eV and 25%, with differences under 50% off and 85% right in sign). Trends between faces are barely tested. No measured case had a halogen, a precursor or a large ligand, or was on Mo or a compound."], "this_network": {"fragments": 76, "steps": {"with a saddle": 95, "with no saddle on their lowest proposed path": 2, "with an estimated top": 4, "dropped, since a fragment of theirs falls apart by itself": 1}, "layers": 12}, "how_steps_are_given": "Each functional's list is the reaction energy and the barrier (electronic, in eV), and log10 of the rate constant per second at 200, 300 and 400 °C. All are for the bare face, and count from reactants that lie apart, so crowding changes them. A rate is the constant times each reactant's coverage, and a landing's is for one site at its dose's pressure. The bonds and the prefactor are rev-vdW-DF2's, and the prefactor goes with the electronic barrier at 300 °C. The lists of fastest steps rank only scissions, chosen transfers and desorption, and not additions or most other reverse steps, which may be faster.", "cycle": {"simulation": "rev-vdW-DF2's at 100 °C", "outcome": "unlimited growth, with solid C favoured", "its last cycle's balance for each Ru atom, to two figures, without traces but with side reactions, which an endless supply of gas can make huge": "Ru(chd)(CO)3(g) → Ru(s) + C6H6(g) + 3 CO(g) + H2(g)", "doubt": "For its gases to leave at 100 °C, the model's crowding has to weaken their binding: C6H6's by at least 1.2 eV. On a real face they may stay, or react in another way.", "route": "One closed route along that cycle's net flows, for one unit of Ru. Others run beside it, so its net reaction needn't be the balance. On balance this route takes up no HI and H2.", "net": {"reaction": "Ru(chd)(CO)3(g) → Ru(s) + C6H6(g) + 3 CO(g) + H2(g)", "electronic energy, and free energy at 200, 300 and 400 °C with each gas at 1 bar, in eV": {"rev-vdW-DF2": [2.6, -0.44, -0.99, -1.54], "r²SCAN+rVV10": [2.89, -0.15, -0.7, -1.25], "optB88-vdW": [2.48, -0.57, -1.12, -1.66], "RPBE": [2.16, -0.88, -1.43, -1.98]}, "agreement": "The functionals agree on the sign at 300 °C, where they differ by up to 0.73 eV, or 69% of its mean size.", "by_other_methods": {"about": "Enthalpy at 298 K, partly from measurement. The gases and the solid's free atoms are in each method, in Gaussians, with rev-vdW-DF2's vibrations. The atoms condense by their elements' measured enthalpies of sublimation (CRC Handbook, 2000), and a compound forms from its elements in rev-vdW-DF2. It has no spin–orbit coupling, whose lowering of a heavy atom would put deposition further downhill. No rate or simulation uses it. Against the tabulated enthalpies of 12 reductions of gaseous halides and oxides by H₂, the mean absolute error was 0.46 eV (20% of the mean size) in ωB97M-V, 0.55 (23%) in ωB97M(2) and 0.35 (15%) in CCSD(T). So ωB97M-V missed our pass mark (0.5 eV and 15%). On the 26 reactions by which the slabs' methods were checked, the mean absolute error was 0.72 eV (21% of the mean size) in ωB97M-V, 0.85 (25%) in ωB97M(2) and 0.32 (9.4%) in CCSD(T). On the 3 that burn ligands, the mean absolute error was 1.68 eV (2.7% of the mean size) in ωB97M-V, 1.68 (2.7%) in ωB97M(2) and 0.32 (2.1%) in CCSD(T) (on the 1 that gave a value). No scored case had Rh or Ir.", "enthalpy_at_25_°C_eV": {"CCSD(T)": 1.58, "ωB97M-V": 1.03, "ωB97M(2)": 2.01}}}, "doses": [{"dose": "Ru(chd)(CO)3", "sum": "Ru(chd)(CO)3(g) → Ru(s) + C6H6(g) + 3 CO(g) + H2(g)", "steps": [{"step": "Ru(chd)(CO)3(g) → Ru(chd)(CO)3*", "rev-vdW-DF2": [-3.74, 0.0, 3.7, 3.7, 3.6], "r²SCAN+rVV10": [-4.39, 0.0, 3.7, 3.7, 3.6], "optB88-vdW": [-3.45, 0.0, 3.7, 3.7, 3.6], "RPBE": [-1.2, 0.0, 3.7, 3.7, 3.6]}, {"step": "Ru(chd)(CO)3* → Ru(cyclo[CH2CHCHCHCHCH])(CO)3* + H*", "rev-vdW-DF2": [-0.33, 0.54, 10.2, 10.9, 11.4], "r²SCAN+rVV10": [-0.39, 0.52, 10.5, 11.1, 11.6], "optB88-vdW": [-0.27, 0.59, 9.7, 10.5, 11.0], "RPBE": [0.07, 0.92, 6.2, 7.6, 8.6], "bonds_at_the_saddle": "C–H 1.42 Å", "log10_prefactor": 15.7}, {"step": "Ru(cyclo[CH2CHCHCHCHCH])(CO)3* → Ru(CO)3* + cyclo[CH2CHCHCHCHCH]*", "rev-vdW-DF2": [-1.02, 0.12, 12.1, 12.3, 12.5], "r²SCAN+rVV10": [-1.06, 0.16, 11.7, 12.0, 12.2], "optB88-vdW": [-1.04, 0.0, 13.0, 13.1, 13.1], "RPBE": [-1.02, 0.01, 13.0, 13.1, 13.1], "bonds_at_the_saddle": "Ru–C 2.49 Å", "log10_prefactor": 13.4}, {"step": "cyclo[CH2CHCHCHCHCH]* → C6H6* + H*", "rev-vdW-DF2": [-0.62, 0.47, 9.4, 10.1, 10.6], "r²SCAN+rVV10": [-0.7, 0.51, 9.0, 9.8, 10.3], "optB88-vdW": [-0.53, 0.53, 8.7, 9.5, 10.1], "RPBE": [-0.48, 0.55, 8.5, 9.4, 10.0], "bonds_at_the_saddle": "C–H 1.60 Å", "log10_prefactor": 14.2}, {"step": "C6H6* → C6H6(g)", "rev-vdW-DF2": [2.45, 2.45, -9.6, -5.1, -1.9], "r²SCAN+rVV10": [2.83, 2.83, -13.7, -8.5, -4.8], "optB88-vdW": [2.2, 2.2, -7.0, -2.9, -0.1], "RPBE": [0.64, 0.64, 9.6, 10.8, 11.6], "log10_prefactor": 16.4}, {"step": "Ru(CO)3* → Ru(CO)2* + CO*", "note": "Its top isn't a converged saddle, but is held where a learned potential's was.", "rev-vdW-DF2": [-0.11, 0.21, 11.0, 11.3, 11.6], "r²SCAN+rVV10": [-0.18, 0.24, 10.7, 11.1, 11.4], "optB88-vdW": [-0.08, 0.23, 10.8, 11.2, 11.5], "RPBE": [-0.05, 0.26, 10.4, 10.9, 11.2], "log10_prefactor": 13.2}, {"step": "Ru(CO)2* → Ru(CO)* + CO*", "rev-vdW-DF2": [0.18, 0.41, 9.1, 9.9, 10.5], "r²SCAN+rVV10": [0.25, 0.51, 8.0, 9.0, 9.7], "optB88-vdW": [0.07, 0.33, 10.0, 10.6, 11.1], "RPBE": [-0.23, 0.13, 12.1, 12.4, 12.6], "bonds_at_the_saddle": "Ru–O 3.27 Å", "log10_prefactor": 13.5}, {"step": "Ru(CO)* → Ru* + CO*", "rev-vdW-DF2": [-0.19, 0.27, 10.0, 10.5, 10.9], "r²SCAN+rVV10": [-0.21, 0.27, 9.9, 10.5, 10.8], "optB88-vdW": [-0.22, 0.26, 10.1, 10.5, 10.9], "RPBE": [-0.22, 0.31, 9.6, 10.2, 10.6], "bonds_at_the_saddle": "Ru–C 2.84 Å", "log10_prefactor": 12.9}, {"step": "CO* → CO(g)", "times": "3", "rev-vdW-DF2": [2.03, 2.03, -5.3, -1.7, 0.8], "r²SCAN+rVV10": [2.22, 2.22, -7.3, -3.4, -0.6], "optB88-vdW": [1.99, 1.99, -4.8, -1.3, 1.1], "RPBE": [1.65, 1.65, -1.2, 1.7, 3.7], "log10_prefactor": 16.2}, {"step": "2 H* → H2*, with no saddle by assumption", "note": "Many starts of H2* fell apart as they relaxed on the learned potential PET-MAD, so the simulation lets it split and rejoin with no saddle, beside any path that has one. DFT didn't test that.", "reaction_energy_eV": {"rev-vdW-DF2": 0.71, "r²SCAN+rVV10": 0.77, "optB88-vdW": 0.67, "RPBE": 0.66}}, {"step": "H2* → H2(g)", "rev-vdW-DF2": [0.52, 0.52, 9.1, 9.9, 10.5], "r²SCAN+rVV10": [0.69, 0.69, 7.3, 8.5, 9.3], "optB88-vdW": [0.44, 0.44, 9.9, 10.6, 11.1], "RPBE": [0.28, 0.28, 11.6, 12.0, 12.3], "log10_prefactor": 14.5}, {"step": "Ru* → Ru(s)", "reaction_energy_eV": {"rev-vdW-DF2": -1.34, "r²SCAN+rVV10": -1.37, "optB88-vdW": -1.26, "RPBE": -1.24}}]}]}, "competing_reactions": {"fastest_steps_of_each_reactant_and_ligand": {"Ru(chd)(CO)3*": [{"step": "Ru(chd)(CO)3* → Ru(chd)(CO)2* + CO*", "rev-vdW-DF2": [-0.52, 0.2, 11.0, 11.4, 11.7], "r²SCAN+rVV10": [-0.49, 0.23, 10.7, 11.2, 11.5], "optB88-vdW": [-0.64, 0.11, 12.0, 12.2, 12.4], "RPBE": [-0.77, 0.14, 11.6, 11.9, 12.1], "bonds_at_the_saddle": "Ru–C 2.72 Å", "log10_prefactor": 13.2}, {"step": "Ru(chd)(CO)3* → Ru(cyclo[CH2CHCHCHCHCH])(CO)3* + H*", "values": "as above"}, {"step": "Ru(chd)(CO)3* → Ru(CO)3* + chd*", "note": "Its top isn't a converged saddle, but is held where a learned potential's was.", "rev-vdW-DF2": [-0.57, 1.55, -2.1, 0.7, 2.6], "r²SCAN+rVV10": [-0.62, 1.54, -2.0, 0.8, 2.7], "optB88-vdW": [-0.6, 1.49, -1.4, 1.2, 3.1], "RPBE": [-0.31, 1.98, -6.7, -3.1, -0.6], "log10_prefactor": 14.3}, {"step": "Ru(chd)(CO)3* → Ru(chd)(CO)3(g)", "rev-vdW-DF2": [3.74, 3.74, -19.1, -12.2, -7.3], "r²SCAN+rVV10": [4.39, 4.39, -26.0, -17.9, -12.2], "optB88-vdW": [3.45, 3.45, -16.0, -9.6, -5.2], "RPBE": [1.2, 1.2, 8.0, 10.2, 11.7], "log10_prefactor": 20.7}], "HI*": [{"step": "HI* → H* + I*", "note": "Its top isn't a converged saddle, but is held where a learned potential's was.", "rev-vdW-DF2": [-2.42, 0.0, 12.5, 12.5, 12.5], "r²SCAN+rVV10": [-2.64, 0.0, 12.5, 12.5, 12.5], "optB88-vdW": [-2.32, 0.0, 12.4, 12.4, 12.4], "RPBE": [-2.24, 0.02, 12.3, 12.3, 12.3], "log10_prefactor": 12.5}, {"step": "HI* + O* → OH* + I*", "rev-vdW-DF2": [-1.69, 0.02, 12.2, 12.2, 12.2], "r²SCAN+rVV10": [-1.84, 0.02, 12.1, 12.1, 12.1], "optB88-vdW": [-1.62, 0.02, 12.2, 12.2, 12.2], "RPBE": [-1.57, 0.07, 11.6, 11.7, 11.8], "bonds_at_the_saddle": "I–H 1.71 Å, H–O 1.71 Å", "log10_prefactor": 12.3}, {"step": "HI* → HI(g)", "rev-vdW-DF2": [0.78, 0.78, 6.7, 8.0, 8.9], "r²SCAN+rVV10": [0.9, 0.9, 5.5, 7.0, 8.1], "optB88-vdW": [0.77, 0.77, 6.8, 8.1, 9.0], "RPBE": [0.17, 0.17, 13.0, 13.1, 13.1], "log10_prefactor": 14.9}], "H2*": [{"step": "H2* → 2 H*", "rev-vdW-DF2": [-0.71, 0.04, 13.0, 13.1, 13.1], "r²SCAN+rVV10": [-0.77, 0.02, 13.0, 13.1, 13.1], "optB88-vdW": [-0.67, 0.05, 13.0, 13.1, 13.1], "RPBE": [-0.66, 0.04, 13.0, 13.1, 13.1], "bonds_at_the_saddle": "H–H 1.18 Å", "log10_prefactor": 13.4}, {"step": "H2* → H2(g)", "values": "as above"}], "chd*": [{"step": "chd* → cyclo[CH2CHCHCHCHCH]* + H*", "rev-vdW-DF2": [-0.78, 0.02, 13.0, 13.1, 13.1], "r²SCAN+rVV10": [-0.83, 0.02, 13.0, 13.1, 13.1], "optB88-vdW": [-0.72, 0.09, 13.0, 13.1, 13.1], "RPBE": [-0.64, 0.1, 12.9, 12.9, 13.0], "bonds_at_the_saddle": "C–H 1.39 Å", "log10_prefactor": 13.2}, {"step": "chd* → chd(g)", "rev-vdW-DF2": [2.48, 2.48, -8.4, -3.8, -0.6], "r²SCAN+rVV10": [2.89, 2.89, -12.8, -7.4, -3.7], "optB88-vdW": [2.29, 2.29, -6.4, -2.1, 0.8], "RPBE": [0.72, 0.72, 10.3, 11.7, 12.6], "log10_prefactor": 18.0}], "CO*": [{"step": "CO* → CO(g)", "values": "as above"}, {"step": "CO* → C* + O*", "rev-vdW-DF2": [-0.25, 2.03, -8.7, -5.1, -2.5], "r²SCAN+rVV10": [-0.44, 2.07, -9.1, -5.4, -2.8], "optB88-vdW": [-0.18, 2.13, -9.8, -5.9, -3.2], "RPBE": [0.21, 2.42, -12.9, -8.5, -5.4], "bonds_at_the_saddle": "C–O 1.77 Å", "log10_prefactor": 12.8}]}, "the_precursor_alone": {"about": "One dose and purge of the precursor on the clean face at 400 °C, in rev-vdW-DF2's simulation.", "gases_given_off_less_taken_up_per_nm2": {"CO(g)": 370000, "H2(g)": 120000, "Ru(chd)(CO)3(g)": -120000, "C6H6(g)": 120000, "chd(g)": 2.4}, "left_on_each_nm2": {"CCHC*": 0.75, "C2*": 0.13}, "one_of_its_routes": "Ru(chd)(CO)3(g) → Ru(s) + C6H6(g) + 3 CO(g) + H2(g)", "steps": [{"step": "Ru(chd)(CO)3(g) → Ru(chd)(CO)3*", "values": "as above"}, {"step": "Ru(chd)(CO)3* → Ru(cyclo[CH2CHCHCHCHCH])(CO)3* + H*", "values": "as above"}, {"step": "Ru(cyclo[CH2CHCHCHCHCH])(CO)3* → Ru(CO)3* + cyclo[CH2CHCHCHCHCH]*", "values": "as above"}, {"step": "cyclo[CH2CHCHCHCHCH]* → C6H6* + H*", "values": "as above"}, {"step": "C6H6* → C6H6(g)", "values": "as above"}, {"step": "Ru(CO)3* → Ru(CO)2* + CO*", "values": "as above"}, {"step": "Ru(CO)2* → Ru(CO)* + CO*", "values": "as above"}, {"step": "Ru(CO)* → Ru* + CO*", "values": "as above"}, {"step": "CO* → CO(g)", "times": "3", "values": "as above"}, {"step": "2 H* → H2*", "rev-vdW-DF2": [0.71, 0.75, 5.9, 7.5, 8.5], "r²SCAN+rVV10": [0.77, 0.79, 5.4, 7.0, 8.2], "optB88-vdW": [0.67, 0.72, 6.4, 7.9, 8.9], "RPBE": [0.66, 0.7, 6.5, 7.9, 9.0], "bonds_at_the_saddle": "H–H 1.18 Å", "log10_prefactor": 14.1}, {"step": "H2* → H2(g)", "values": "as above"}, {"step": "Ru* → Ru(s)", "values": "as above"}]}, "by_thermodynamics": {"about": "Each reactant's most favourable overall reaction by itself or with the film, whatever its rate, among the calculated solids and this network's gases, by rev-vdW-DF2's free energy at 300 °C.", "Ru(chd)(CO)3": {"reaction": "Ru(chd)(CO)3(g) → Ru(s) + 11/2 C(s) + 3/2 CO2(g) + 2 CH4(g)", "electronic energy, and free energy at 200, 300 and 400 °C with each gas at 1 bar, in eV": {"rev-vdW-DF2": [-3.62, -4.99, -5.26, -5.51], "r²SCAN+rVV10": [-3.72, -5.1, -5.36, -5.61], "optB88-vdW": [-3.59, -4.96, -5.23, -5.48], "RPBE": [-2.92, -4.29, -4.55, -4.81]}, "agreement": "The functionals agree on the sign at 300 °C, where they differ by up to 0.81 eV, or 16% of its mean size."}, "HI": "none", "H2": "none"}, "decomposition_in_the_gas": {"method": "Single points in Gaussian bases in our DFT code, on PBE0-D3(BJ) structures, for the single steps that a search with the learned potential OrbMol-v2 found likeliest. Saddles have transition-state theory's rates, and bonds that break without one a ceiling, from rejoining at every collision. The rates are for 10 Pa of the vapour in 100 Pa of N2, and are forward ones alone, so less is lost where the products rejoin. Surfaces, chains and routes of several steps aren't counted, and can be far faster. Against 5 measured rates of silanes' and aluminium alkyls' eliminations at high pressure, the rates were off by a mean factor of 18.1 in ωB97M-V, 19.8 in PBE0-D3(BJ) and 86.0 in r²SCAN-D4. As free-energy barriers, in ωB97M-V, 8 differences between them of over 0.2 eV (0.68 on average) were 29% off, and 100% had the right sign. So ωB97M-V missed our pass mark (tenfold, with differences under 50% off and 85% right in sign). No transition metal's rate was checked, nor the slowing at low pressure. These rates aren't in the simulation.", "Ru(chd)(CO)3": {"fastest_at_400_°C": "Ru(chd)(CO)3 → Ru(chd)(CO)2 + CO", "doubts": ["A cyclic diene can pass its hydrogens to the metal and on to another ligand, or lose them as H2, in several steps, which the total lacks."], "log10 of a ceiling on the calculated channels' forward rate per second at 200, 300 and 400 °C": {"ωB97M-V": [0.9, 4.0, 5.7], "PBE0-D3(BJ)": [-1.1, 2.3, 4.6], "r²SCAN-D4": [-1.6, 1.9, 4.3], "ωB97M(2)": [-0.6, 2.7, 4.9], "CCSD(T)": [0.6, 3.7, 5.6]}}, "HI": {"fastest_at_400_°C": "HI → H + I", "log10 of a ceiling on the calculated channels' forward rate per second at 200, 300 and 400 °C": {"ωB97M-V": [-24.1, -18.8, -15.0], "PBE0-D3(BJ)": [-24.3, -18.9, -15.1], "r²SCAN-D4": [-24.6, -19.2, -15.3], "ωB97M(2)": [-24.9, -19.4, -15.6], "CCSD(T)": [-25.1, -19.6, -15.7]}}, "H2": {"fastest_at_400_°C": "H2 → 2 H", "log10 of a ceiling on the calculated channels' forward rate per second at 200, 300 and 400 °C": {"ωB97M-V": [-39.8, -31.6, -25.8], "PBE0-D3(BJ)": [-38.0, -30.1, -24.5], "r²SCAN-D4": [-39.4, -31.3, -25.6], "ωB97M(2)": [-39.8, -31.6, -25.8], "CCSD(T)": [-40.2, -31.9, -26.1]}}}}, "simulated_growth": {"about": "Simulated every 25 °C. Growth is the metal's atoms a nm² in the last cycle, and counts from 0.15. It's unlimited, as in chemical vapour deposition, if it's over 30 or if a dose of the precursor by itself still deposits over a quarter as much after 200 to 1,900 s of it, on the shared steps, which lack any traps or routes that this cycle's add. That deposit may then still be changing, by tenfold or more. What one reactant deposits otherwise is named at about that share, and etching is a net loss of the metal. Such rates assume an endless supply of gas. Self-limited growth needn't be saturated, since the cycle may clear the residues that stop a reactant by itself. A window is where growth is self-limited, the metal's share of the deposit is within 9 at.% of the film's, the precursor doesn't go on depositing with its residues, and no foreign solid is named. One is named only if it's favoured at the end of every dose (in unlimited growth, of the precursor's), among the elements and the incomplete set of compounds, nearly all binary, that were calculated. The face also has to hold over one atom a nm² of each of its foreign elements, even if only in whole ligands, so a solid may be favoured within a window too. Of several, the one that gains most for each of its atoms is named, though another may be more stable. All four functionals put every checked deposition from a halide, a carbonyl or RuO4 too far uphill, by about half of its enthalpy's mean size, so a lack of growth, or etching, may be false even where they agree.", "doubt": "The precursor's carbon has no sink in the model's main runs, so any that stays shuts the face, and limits the growth by assumption. A lack of deposition by the precursor alone, or a window's upper end, is therefore no sign that it's stable. In the other limit, if its carbon can also become graphite with no barrier, which may be too easy, the precursor alone first goes on depositing at 100 °C in rev-vdW-DF2. Only bare C atoms and chains become graphite, so any other fragments can jam the face, and delay that by over 100 K.", "rev-vdW-DF2": {"outcomes": {"50 to 75 °C": "no growth of Ru", "100 to 525 °C": "unlimited growth, with solid C favoured", "550 to 650 °C": "unlimited growth, with solid C favoured; the precursor by itself deposits more if its residues can form RuC (which is unstable to its elements at 300 °C, and so stands for an impure film)"}, "°C": [100, 200, 250, 300, 350, 400], "Ru in a cycle": [0.81, 42, 960, 8100, 35000, 110000, 120000], "Ru from the precursor alone, with no sink for its carbon": [0.81, 42, 960, 100000], "Ru from the precursor alone, if its residues can form solids, and its carbon graphite, with no barrier": [0.81, 42, 960, 11000, 76000, 130000, 120000], "still_changing_in_the_last_cycle": "250 °C", "C left in broken ligands by its first dose": [0, 0, 0, 0.075, 0.91, 4.7, 11], "at_75_°C_where_the_cycles_give_no_growth": {"left_on_each_nm2": {"CO*": 12, "I*": 6.9, "H*": 5.3}, "most_limiting_step": "CO* → CO(g), in the dose and purge of Ru(chd)(CO)3. Its barrier on the bare face is 2.03 eV. Made ten times faster both ways, it raises the growth a few cycles later from 0.065 to 0.47, the most of 7 tried that pile up no residue. Over the last 20 of 200 more cycles the mean growth is 0.47 with that haste, and 0.065 without."}}, "r²SCAN+rVV10": {"outcomes": {"50 to 75 °C": "no growth of Ru", "100 to 575 °C": "unlimited growth, with solid C favoured", "600 to 650 °C": "unlimited growth, with solid C favoured; the precursor by itself deposits more if its residues can form RuC (which is unstable to its elements at 300 °C, and so stands for an impure film)"}, "°C": [100, 200, 250, 300, 350, 400], "Ru in a cycle": [0.19, 6.9, 190, 2800, 25000, 110000, 120000], "Ru from the precursor alone, with no sink for its carbon": [0.19, 6.9, 190, 2700, 5500, 12000, 57000], "Ru from the precursor alone, if its residues can form solids, and its carbon graphite, with no barrier": [0.19, 6.9, 190, 2800, 25000, 120000, 120000], "C left in broken ligands by its first dose": [0, 0, 0, 0.014, 0.17, 1.1, 3.9], "at_75_°C_where_the_cycles_give_no_growth": {"left_on_each_nm2": {"H*": 13, "CO*": 12, "I*": 6.9}, "most_limiting_step": "CO* → CO(g), in the dose and purge of Ru(chd)(CO)3. Its barrier on the bare face is 2.22 eV. Made ten times faster both ways, it raises the growth a few cycles later from 0.042 to 0.23, the most of 7 tried that pile up no residue. Over the last 20 of 200 more cycles the mean growth is 0.23 with that haste, and 0.042 without."}}, "optB88-vdW": {"outcomes": {"50 °C": "no growth of Ru", "100 to 550 °C": "unlimited growth, with solid C favoured", "575 to 600 °C": "unlimited growth, with solid C favoured; the precursor by itself deposits more if its residues can form RuC (which is unstable to its elements at 300 °C, and so stands for an impure film)", "625 to 650 °C": "unlimited growth, with solid C favoured"}, "°C": [100, 200, 250, 300, 350, 400], "Ru in a cycle": [2.4, 100, 1900, 130000, 120000], "Ru from the precursor alone, with no sink for its carbon": [2.4, 100, 1900, 18000], "Ru from the precursor alone, if its residues can form solids, and its carbon graphite, with no barrier": [2.4, 100, 1900, 19000, 89000, 130000, 120000], "C left in broken ligands by its first dose": [0, 0, 0, 6.3, 15], "at_50_°C_where_the_cycles_give_no_growth": {"left_on_each_nm2": {"CO*": 12, "I*": 6.9, "H*": 3.9}, "most_limiting_step": "CO* → CO(g), in the dose and purge of Ru(chd)(CO)3. Its barrier on the bare face is 1.99 eV. Made ten times faster both ways, it raises the growth a few cycles later from 0.017 to 0.11, the most of 8 tried that pile up no residue. Over the last 20 of 200 more cycles the mean growth is 0.11 with that haste, and 0.017 without."}}, "RPBE": {"°C": [100, 200, 250, 300, 350, 400], "Ru in a cycle": [900, 2800, 5300, 5100], "Ru from the precursor alone, with no sink for its carbon": [900, 2700, 450, 110], "Ru from the precursor alone, if its residues can form solids, and its carbon graphite, with no barrier": [900, 2900, 7600, 12000], "still_changing_in_the_last_cycle": "350 °C", "earlier_cycles_that_did_grow_where_the_last_doesn't,_if_ten_or_more": {"75 °C": 10}, "C left in broken ligands by its first dose": [0, 0, 0, 0, 0.017, 0.49], "at_75_°C_where_the_cycles_give_no_growth": {"most_limiting_step": "CO* → CO(g), in the dose and purge of Ru(chd)(CO)3. Its barrier on the bare face is 1.65 eV. Made ten times faster both ways, it raises the growth a few cycles later from 0.12 to 0.55, the most of 8 tried that pile up no residue. Over the last 20 of 200 more cycles the mean growth is 0.54 with that haste, and 0.12 without."}}, "rev-vdW-DF2, if every adsorbate crowds every other": {"50 to 250 °C": "no growth of Ru", "275 to 325 °C": "unlimited growth", "350 to 450 °C": "unlimited growth, with solid C favoured", "475 °C": "unlimited growth", "500 to 575 °C": "unlimited growth, with solid C favoured", "600 °C": "unlimited growth, with solid C favoured; the precursor by itself deposits more if its residues can form RuC (which is unstable to its elements at 300 °C, and so stands for an impure film)", "625 to 650 °C": "unlimited growth, with solid C favoured"}, "rev-vdW-DF2, if a metal atom can join or leave the film with one halogen, as at a kink": {"50 to 75 °C": "no growth of Ru", "100 to 525 °C": "unlimited growth, with solid C favoured", "550 to 650 °C": "unlimited growth, with solid C favoured; the precursor by itself deposits more if its residues can form RuC (which is unstable to its elements at 300 °C, and so stands for an impure film)"}}, "one_simulated_cycle": {"about": "Cycle 22 of rev-vdW-DF2's simulation at 100 °C, on each nm². Only the largest amounts are given.", "doses": [{"dose": "Ru(chd)(CO)3", "gases_given_off_less_taken_up": {"CO(g)": 2.4, "H2(g)": 0.84, "Ru(chd)(CO)3(g)": -0.81, "C6H6(g)": 0.81}, "left_after_its_purge": {"CO*": 12, "I*": 6.9, "H*": 3.6}}, {"dose": "HI", "gases_given_off_less_taken_up": {"H2(g)": 0.37}, "left_after_its_purge": {"CO*": 12, "I*": 6.9, "H*": 2.9}}, {"dose": "H2", "gases_given_off_less_taken_up": {"H2(g)": -0.4}, "left_after_its_purge": {"CO*": 12, "I*": 6.9, "H*": 3.7}}]}, "simulated_window_up_to_400_°C": {"rev-vdW-DF2": "none", "r²SCAN+rVV10": "none", "optB88-vdW": "none", "RPBE": "none", "agreement": "No functional has one.", "rev-vdW-DF2, if every adsorbate crowds every other": "none", "rev-vdW-DF2, if a metal atom can join or leave the film with one halogen, as at a kink": "none"}}